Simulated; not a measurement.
{"formula": "Tl2Ag2SnTe4", "space_group": "Fmm2", "property": "effective masses", "method": {"name": "r²SCAN+rVV10 without spin–orbit coupling or phonons, as the bare bands' conductivity masses, averaged over each edge's carriers at 300 K", "program": "The DFT code and BoltzTraP2 26.3.1", "known_error": "Without spin–orbit coupling, masses in compounds of Tl, Pb, Bi, Po or At can be far off, and in our tests on two lead chalcogenides were about four times the measured ones or more."}, "notes": ["A carrier's mass is the harmonic mean over directions.", "The distance to the next band is the least at one k-point, among the states within 0.1 eV of the edge.", "Spin–orbit coupling on its heavy atoms can change the masses markedly.", "Coordinates of k are in the reciprocal axes of the conventional cell.", "The remaining notes are on the crystal's structure and ground state.", "r²SCAN+rVV10 puts Cu's and Ag's filled d levels too high, so such a compound's gap is typically 0.6 to 1.1 eV too narrow, and can close."], "values": {"electron_mass_mₑ": 0.24, "electron_masses_by_direction_mₑ": {"along c": 0.21, "along a": 0.24, "along b": 0.29}, "electron_density_of_states_mass_mₑ": 0.36, "effective_density_of_conduction_states_at_300_K_per_cm3": 5.4e+18, "conduction_bottom_at": "near k = (1, 0, 0.24)", "distance_to_the_next_conduction_band_eV": 1.16, "hole_mass_mₑ": 0.42, "hole_masses_by_direction_mₑ": {"along b": 0.17, "along c": 1.1, "along a": 2.5}, "hole_density_of_states_mass_mₑ": 0.81, "effective_density_of_valence_states_at_300_K_per_cm3": 1.8e+19, "valence_top_at": "zone-boundary point k = (1, 1, 0)", "distance_to_the_next_valence_band_eV": 0.21}, "structure": {"cell": {"a": 11.859, "b": 12.409, "c": 7.504}, "sites": [["Tl", "8b", 0.25, 0.25, 0], ["Ag", "8c", 0, 0.1136, 0.099], ["Sn", "4a", 0, 0, 0.5185], ["Te", "8c", 0, 0.1759, 0.7465], ["Te", "8d", 0.1819, 0, 0.2827]], "relaxed_in": "r²SCAN+rVV10", "starting_structure": "a calculated one, made by putting other elements into a structure from the Materials Project or the Crystallography Open Database and relaxing it with the learned potential PET-OMat"}, "ground_state": {"method": "r²SCAN+rVV10", "program": "dft", "energy_above_hull_meV_per_atom": 5, "magnetic_order": "none"}, "run_times": {"this_property": ["r²SCAN+rVV10 single point with band energies, 6 runs (9 atoms, 105 k-points): from 11 s (bands at 46 k-points) to 78 s (bands at 320 k-points) on 16 vCPUs (Intel Xeon), summing to 4.5 min.", "BoltzTraP2, band interpolation and Boltzmann transport (9 atoms, 5 bands, 721 irreducible k-points): 21 s on 4 vCPUs (AMD EPYC).", "Together these used 73 vCPU-minutes."]}}